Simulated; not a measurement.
{"formula": "Ca7MnN6", "space_group": "Pbcn", "property": "band gap", "method": {"name": "HSE06, without phonons or spin–orbit coupling", "program": "dft", "known_error": "In our tests on 44 magnetic insulators of 3d metals, HSE06 missed the measured gap, mostly an edge of absorption, by 0.7 eV on average, and was usually too wide."}, "notes": ["Whether the gap is direct is judged in the zone of the magnetic cell, which is twice as large as the crystal's primitive cell and folds its bands.", "HSE06 can hold up moments and open a false gap in a compound that is really a metal, as many with one d electron or a mixed valence are.", "The remaining notes are on the crystal's structure and ground state.", "r²SCAN can choose the wrong magnetic order, or give one to a crystal that really has none."], "structure": {"cell": {"a": 10.754, "b": 6.229, "c": 12.915}, "sites": [["Ca", "4c", 0, 0.0548, 0.25], ["Ca", "8d", 0.0391, 0.2285, 0.522], ["Ca", "8d", 0.204, 0.389, 0.1213], ["Ca", "8d", 0.2312, 0.3527, 0.8735], ["Mn", "4c", 0, 0.5611, 0.25], ["N", "8d", 0.0548, 0.3774, 0.3522], ["N", "8d", 0.1264, 0.2566, 0.7078], ["N", "8d", 0.1675, 0.0946, 0.9972]], "relaxed_in": "r²SCAN", "starting_structure": "a calculated one from the Materials Project"}, "values": {"band_gap_eV": 1.37, "gap_type": "direct", "least_direct_gap_eV": 1.37}, "ground_state": {"method": "r²SCAN", "program": "dft", "energy_above_hull_meV_per_atom": 48, "band_gap_eV": 0.38, "magnetic_order": "antiferromagnetic"}, "run_times": {"this_property": ["HSE06 single point with band energies (112 atoms, 2 k-points, bands at 1 k-point, spin-polarised): 1.9 min on 32 vCPUs (Intel Xeon)."]}}